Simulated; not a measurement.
{"defect": "N in place of O", "place": "0.6 Å into the amorphous InGaZnO₄ from interface 2, amorphous InGaZnO₄ over amorphous Al₂O₃", "stack": "amorphous Al₂O₃ on amorphous InGaZnO₄", "series": ["N on the O site in a stack of amorphous Al₂O₃ on amorphous InGaZnO₄, by its depth at interface 2, amorphous InGaZnO₄ over amorphous Al₂O₃"], "model": "The clean cell has 270 atoms and is 11.0 × 11.0 Å in the plane. It repeats 14 Å of amorphous InGaZnO₄ and 11 Å of amorphous Al₂O₃, with no vacuum. The periodic stack has 14 Å of amorphous InGaZnO₄ and 11 Å of amorphous Al₂O₃, with two abrupt interfaces and no hydrogen. Both glasses were melted and quenched together, with walls to keep their cations from mixing, on the learned potential NEP89, and then annealed on the learned potential PET-MAD, while a restraint kept the layers from polarising along the normal. This one was chosen from 8 that r²SCAN relaxed, by their energies, gaps, built-in fields and odd coordinations. r²SCAN aged it by keeping whichever of 630 local disturbances lowered it, and relaxed its atoms and its period at a fixed area. The disorder of so small a cell leaves a built-in field of about 0.4 V/nm in the amorphous InGaZnO₄, in r²SCAN. It is one model of many possible local structures.", "method": "Plane-wave PAW DFT in our DFT code, with waves that fade out about a cutoff of 510 eV and end at 561, the one k-point (¼, ¼, ¼) and 0.01 eV of Gaussian smearing. The meta-GGA r²SCAN and the screened hybrid HSE06 each relaxed all the atoms, at a fixed lattice. The learned potential PET-MAD, which knows no charge, relaxed 48 starts near this site and proposed 17 forms. Rough neutral single points, and then the relaxed states' orbitals, suggested which charges could be stable with the Fermi level between about -0.1 and 4.2 eV on HSE06's scale below. No charge past ±4 was tried, nor past ±2 in a cell that differs from the clean one only by an O atom or an added H. This case is an exception, as its search went on to +5. r²SCAN relaxed the likeliest forms, and some that were built by rule, with the charge +5, +4, +3, +2, +1, 0 or −1. In each charge that it held, it also relaxed any new form among the lowest two that another learned potential found from those forms and 32 or more distortions. That search had two rounds, whose starts and forms are counted together, repeats included. The second had more and other distortions, and handed up to twice as many forms to r²SCAN. In the end, in the model of the images, one Gaussian and its dipole were replaced, unless that gave a lower energy, by three Gaussian charges of either sign, at the defect's centre and 4 Å above and below it, which add up to its own and are fitted to the far atoms' potential. The forms were then ranked again. HSE06 relaxed the lowest of them and further starts, with the charge +5, +4, +3, +2, +1, 0 or −1. Each charge's lowest state was then solved again, in every functional, with a free spin and a search for lower electronic states. A charge counts only if it stays at the defect. Its periodic images are removed by this study's own solution of Komsa and Pasquarello's model, with a Gaussian charge and a fitted dipole between layers of calculated permittivity, lined up at the far atoms. As a check, HSE06 relaxed each state again in a cell of twice the area, without that search. A layer's band edges are calculated apart, in the same functional on a k-mesh, and lined up by the potential at its inner atoms. They are the bulk material's, and lack a thin layer's confinement, though a monolayer's are those of the lone sheet. A crystal's have r²SCAN's shift from spin–orbit coupling, which nothing else has, and a glass's lie in the tails of its bands. No energy has vibrations or temperature.", "known_errors": "Against 10 measured levels of dangling bonds at Si and SiC under SiO₂, HSE06 was 0.58 eV off on average (28% of the gap). That failed our check, as it did no better between like cases than predicting no change. On Si its +1/0 levels were on average 0.31 eV too low (28%), and its 0/−1 levels 0.13 eV too high (12%). On SiC those of a C adatom over a second-layer C, which may not be the measured centre, were 2.01 eV too high (62%). Against 46 measured levels of main-group defects in bulk crystals, placed in the middle of such stacks' channels, HSE06 gave a value for 43, and was 0.13 eV off on average (7% of the gap). That missed our marks, but beat predicting no change between like cases. Against 24 measured levels of transition metals placed likewise, HSE06 was 0.18 eV off on average (13% of the gap). That passed our check. Against 9 measured levels in insulators, which are less surely assigned, HSE06 gave a value for 7, and was 0.54 eV off on average (8% of the insulator's calculated gap), mostly too low. That missed our marks, but beat predicting no change between like cases. Against 36 measured valence offsets at insulators, HSE06 was 0.73 eV off on average (36% of their size), mostly too low. That missed our marks, but beat predicting no change between like cases. HSE06's isotropic hyperfine couplings were a median of 22% from 9 measured ones. That missed our marks, but beat predicting no change between like cases. This stack's HSE06 barrier for holes from amorphous InGaZnO₄ into amorphous Al₂O₃, as a mean over its interfaces, is 1.21 eV (127%) under one laboratory's measurement, and has the opposite sign, so which side's band edge is the higher is probably wrong here. A 4×4 k-mesh moved r²SCAN's formation energies of seven defects by up to 0.03 eV (about 1%) in a stack on Si that is 12 Å wide, and a Si vacancy's by 0.18 eV (about 5%) in one of 11 Å. The search for forms had one round unless the method says two, and it can miss a lower one, above all in a glass. After one round, a harder search put some charge over 0.1 eV lower in r²SCAN in 18 of 70 random defects, by 0.55 eV on average (19% of those formation energies) and up to 1.3. After two, a third round did so in 8 of 50 others, by 0.47 eV on average (23% of those formation energies) and up to 1.0. A state with fewer than two unpaired electrons had our DFT code's light search for lower electronic states, and its standard one lowered none of 180 such states. In 139 defects, VASP's r²SCAN levels on the same structures differed by 0.02 eV on average (0.8% of the first layer's HSE06 gap).", "notes": ["In HSE06 these atoms have left their sites in the clean stack, by up to 2.4 Å: in charge +5 and +4, N271 and O236; in charge +3 and +2, N271. The energies and levels of such a charge include that rearrangement.", "In HSE06's charge +5 and +4 the stack has rebonded well beyond the defect, and an atom over 5 Å away has moved by over 1 Å. Its energy and levels include that rearrangement.", "In a cell of twice the area, charge +1 relaxed to other bonds, which is part of its change there.", "In HSE06's charge +5, +4, +3 and +2 the atoms that have moved or rebonded reach nearly or right across the cell, so that form may need its own periodic images. ", "In HSE06 the far atoms' potential fits the model of charge +5 and +4 poorly, so its correction is less sure.", "A level within about 1 eV of an edge of amorphous InGaZnO₄ may be that of a carrier which the glass traps by itself, beside the defect.", "In charge +5 it lies 1.9 Å into the amorphous InGaZnO₄ from interface 2, amorphous InGaZnO₄ over amorphous Al₂O₃.", "In charge +4 it lies 1.7 Å into the amorphous InGaZnO₄ from interface 2, amorphous InGaZnO₄ over amorphous Al₂O₃.", "In HSE06 the valence band of amorphous Al₂O₃ reaches into the gap of amorphous InGaZnO₄, to 0.13 eV, so a level or a Fermi level under that lies in that band."], "conventions": "Edges, levels and orbitals count from each functional's own valence edge of amorphous InGaZnO₄, where that layer comes nearest to the defect. A formation energy has the Fermi level there, and exchanges atoms with N₂ molecules and O₂ molecules. Atoms keep their numbers in the clean stack. The near atoms' places count from the defect's centre, with z across the layers. Each is at its periodic image nearest that, so a bond may cross the cell's edge. An IAO charge is an atom's charge in our DFT code's intrinsic atomic orbitals. A distortion includes any shift of whole layers against each other, which so small a cell can exaggerate.", "the_site_in_the_clean_stack_in_HSE06": {"atoms": [{"atom": "O135", "bonds_angstrom": ["Al 1.728", "Ga 1.932", "In 2.187"], "bond_angles_degrees": [95.5, 121.0, 136.2], "iao_charge": -0.86}]}, "band_edges_eV": {"HSE06": {"amorphous InGaZnO₄": {"valence": 0.0, "conduction": 2.62}, "amorphous Al₂O₃": {"valence": 0.13, "conduction": 5.56}}, "HISS": {"amorphous InGaZnO₄": {"valence": 0.0, "conduction": 3.55}, "amorphous Al₂O₃": {"valence": 0.06, "conduction": 6.57}}, "TASK": {"amorphous InGaZnO₄": {"valence": 0.0, "conduction": 2.47}, "amorphous Al₂O₃": {"valence": 0.02, "conduction": 6.14}}, "r²SCAN": {"amorphous InGaZnO₄": {"valence": 0.0, "conduction": 1.51}, "amorphous Al₂O₃": {"valence": 0.1, "conduction": 4.47}}}, "lowest held charges as the Fermi level rises through the gap of amorphous InGaZnO₄": {"HSE06": ["+5", "+1", "0", "−1"], "HISS": ["+5", "+1", "0", "−1"], "TASK": ["+5", "+1", "0", "−1"], "r²SCAN": ["+5", "+1", "0"]}, "charge_transition_levels": [{"charges": "+5/+4", "eV": {"HSE06": 1.47, "HISS": 1.77, "TASK": 0.98, "r²SCAN": 0.56}, "against amorphous InGaZnO₄": {"in the gap": ["HSE06", "HISS", "TASK", "r²SCAN"]}, "in_HSE06": {"both_charges_can_be_the_lowest": false, "mass_weighted_distortion_angstrom_root_u": 8.9, "note": "The two charges differ in their bonds, so the distortion and any relaxation energy include that rebonding, which may have a barrier.", "from the edges of amorphous InGaZnO₄, eV": {"over_valence": 1.47, "under_conduction": 1.15}, "from the edges of amorphous Al₂O₃, eV": {"over_valence": 1.35, "under_conduction": 4.09}, "at the fixed atoms of charge +4": {"vertical_level_eV": -0.65, "relaxation_energy_eV": 2.12}}}, {"charges": "+5/+1", "eV": {"HSE06": 1.23, "HISS": 1.66, "TASK": 0.3, "r²SCAN": 0.31}, "against amorphous InGaZnO₄": {"in the gap": ["HSE06", "HISS", "TASK", "r²SCAN"]}, "in_HSE06": {"both_charges_can_be_the_lowest": true, "mass_weighted_distortion_angstrom_root_u": 34.4, "note": "The two charges differ in their bonds, so the distortion and any relaxation energy include that rebonding, which may have a barrier.", "from the edges of amorphous InGaZnO₄, eV": {"over_valence": 1.23, "under_conduction": 1.39}, "from the edges of amorphous Al₂O₃, eV": {"over_valence": 1.1, "under_conduction": 4.33}}}, {"charges": "+4/+3", "eV": {"HSE06": 1.64, "HISS": 1.92, "TASK": 0.42, "r²SCAN": 0.71}, "against amorphous InGaZnO₄": {"in the gap": ["HSE06", "HISS", "TASK", "r²SCAN"]}, "in_HSE06": {"both_charges_can_be_the_lowest": false, "mass_weighted_distortion_angstrom_root_u": 26.1, "note": "The two charges differ in their bonds, so the distortion and any relaxation energy include that rebonding, which may have a barrier.", "note_on_the_distortion": "Its largest move is O236's, about 6 Å from the defect, and may be a rearrangement of the stack's own. The atoms within 5 Å of the defect give 16.5 Å√u.", "from the edges of amorphous InGaZnO₄, eV": {"over_valence": 1.64, "under_conduction": 0.99}, "from the edges of amorphous Al₂O₃, eV": {"over_valence": 1.51, "under_conduction": 3.93}}}, {"charges": "+3/+2", "eV": {"HSE06": 1.3, "HISS": 1.77, "TASK": 0.77, "r²SCAN": 0.48}, "against amorphous InGaZnO₄": {"in the gap": ["HSE06", "HISS", "TASK", "r²SCAN"]}, "in_HSE06": {"both_charges_can_be_the_lowest": false, "mass_weighted_distortion_angstrom_root_u": 5.3, "note": "The two charges differ in their bonds, so the distortion and any relaxation energy include that rebonding, which may have a barrier.", "from the edges of amorphous InGaZnO₄, eV": {"over_valence": 1.3, "under_conduction": 1.33}, "from the edges of amorphous Al₂O₃, eV": {"over_valence": 1.17, "under_conduction": 4.27}, "at the fixed atoms of charge +3": {"vertical_level_eV": 2.76, "relaxation_energy_eV": 1.47}, "at the fixed atoms of charge +2": {"vertical_level_eV": -0.01, "relaxation_energy_eV": 1.31}}}, {"charges": "+2/+1", "eV": {"HSE06": 0.51, "HISS": 1.17, "TASK": -0.96, "r²SCAN": -0.53}, "against amorphous InGaZnO₄": {"in the gap": ["HSE06", "HISS"], "under the valence edge": ["TASK", "r²SCAN"]}, "in_HSE06": {"both_charges_can_be_the_lowest": false, "mass_weighted_distortion_angstrom_root_u": 16.8, "note": "The two charges differ in their bonds, so the distortion and any relaxation energy include that rebonding, which may have a barrier.", "from the edges of amorphous InGaZnO₄, eV": {"over_valence": 0.51, "under_conduction": 2.11}, "from the edges of amorphous Al₂O₃, eV": {"over_valence": 0.39, "under_conduction": 5.05}}}, {"charges": "+1/0", "eV": {"HSE06": 2.06, "HISS": 2.48, "TASK": 0.85, "r²SCAN": 0.96}, "against amorphous InGaZnO₄": {"in the gap": ["HSE06", "HISS", "TASK", "r²SCAN"]}, "in_HSE06": {"both_charges_can_be_the_lowest": true, "mass_weighted_distortion_angstrom_root_u": 7.4, "note": "The two charges differ in their bonds, so the distortion and any relaxation energy include that rebonding, which may have a barrier.", "from the edges of amorphous InGaZnO₄, eV": {"over_valence": 2.06, "under_conduction": 0.57}, "from the edges of amorphous Al₂O₃, eV": {"over_valence": 1.93, "under_conduction": 3.51}, "at the fixed atoms of charge 0": {"vertical_level_eV": -0.05, "relaxation_energy_eV": 2.11}, "eV in a cell of twice the area": 2.1}}, {"charges": "0/−1", "eV": {"HSE06": 2.33, "HISS": 2.97, "TASK": 1.69, "r²SCAN": 1.6}, "against amorphous InGaZnO₄": {"in the gap": ["HSE06", "HISS", "TASK"], "over the conduction edge": ["r²SCAN"]}, "in_HSE06": {"both_charges_can_be_the_lowest": true, "mass_weighted_distortion_angstrom_root_u": 11.7, "note": "The two charges differ in their bonds, so the distortion and any relaxation energy include that rebonding, which may have a barrier.", "from the edges of amorphous InGaZnO₄, eV": {"over_valence": 2.33, "under_conduction": 0.3}, "from the edges of amorphous Al₂O₃, eV": {"over_valence": 2.2, "under_conduction": 3.24}, "at the fixed atoms of charge −1": {"vertical_level_eV": 0.53, "relaxation_energy_eV": 1.8}, "eV in a cell of twice the area": 2.34}}], "U = E(q+1) + E(q−1) − 2E(q), in eV, by q": {"+4": {"HSE06": 0.16, "HISS": 0.15, "TASK": -0.56, "r²SCAN": 0.16}, "+3": {"HSE06": -0.34, "HISS": -0.15, "TASK": 0.35, "r²SCAN": -0.23}, "+2": {"HSE06": -0.78, "HISS": -0.6, "TASK": -1.74, "r²SCAN": -1.01}, "+1": {"HSE06": 1.54, "HISS": 1.31, "TASK": 1.82, "r²SCAN": 1.48}, "0": {"HSE06": 0.27, "HISS": 0.49, "TASK": 0.84, "r²SCAN": 0.64}}, "charge_states": [{"charge": "+5", "formation_energy_eV": {"HSE06": -2.18, "HISS": -4.16, "r²SCAN": 2.53}, "in_HSE06": {"net_spin_moment_mu_B": 0, "atoms": [{"atom": "N271", "bonds_angstrom": {"O257": 1.21, "O256": 1.281}, "bond_angles_degrees": [113.0], "iao_charge": 0.33}, {"atom": "Ga5", "bonds_angstrom": {"O89": 1.847, "O93": 1.851, "O96": 1.861, "O121": 1.889}, "bond_angles_degrees": [84.0, 98.2, 105.3, 105.4, 114.4, 148.4], "iao_charge": 1.09, "iao_charge_in_the_clean_stack": 1.09}, {"atom": "O257", "bonds_angstrom": {"N271": 1.21, "In32": 2.408}, "bond_angles_degrees": [93.7], "iao_charge": -0.24, "iao_charge_in_the_clean_stack": -0.83}, {"atom": "Ga9", "bonds_angstrom": {"O92": 1.871, "O128": 1.873, "O93": 1.887, "O252": 1.903}, "bond_angles_degrees": [89.3, 97.9, 115.2, 115.4, 117.1, 117.1], "iao_charge": 1.08, "iao_charge_in_the_clean_stack": 1.07}, {"atom": "O89", "bonds_angstrom": {"Al160": 1.746, "Ga5": 1.847, "Al143": 1.964}, "bond_angles_degrees": [96.6, 131.2, 131.9], "iao_charge": -0.83, "iao_charge_in_the_clean_stack": -0.79}, {"atom": "O97", "bonds_angstrom": {"Al170": 1.78, "Al165": 1.787, "Al187": 1.971}, "bond_angles_degrees": [91.0, 107.2, 146.6], "iao_charge": -0.89, "iao_charge_in_the_clean_stack": -0.84}, {"atom": "In25", "bonds_angstrom": {"O106": 2.127, "O225": 2.14, "O122": 2.198, "O229": 2.238, "O204": 2.333}, "iao_charge": 1.35, "iao_charge_in_the_clean_stack": 1.31}, {"atom": "O117", "bonds_angstrom": {"Ga8": 1.876, "In39": 2.145, "In31": 2.2}, "bond_angles_degrees": [92.6, 107.1, 134.3], "iao_charge": -0.83, "iao_charge_in_the_clean_stack": -0.82}], "new_bonds_angstrom": {"Ga5–O93": 1.85, "Ga9–O252": 1.9, "Ga15–O128": 2.12, "Ga17–O245": 2.1, "In21–O72": 2.27, "In25–O204": 2.33, "In32–O208": 2.15, "In35–O64": 2.34, "In39–O117": 2.14, "Zn49–O88": 2.0, "Zn51–O232": 2.1, "O73–Al181": 1.89, "O139–Al141": 1.99, "Al162–O239": 2.0, "Al166–O236": 2.29, "Al170–O222": 1.78, "Al181–O236": 1.8, "Al185–O236": 1.91, "Al187–O249": 2.05, "O256–N271": 1.28, "O257–N271": 1.21}, "broken_bonds_angstrom": {"Ga5–O257": 3.44, "Ga9–O89": 3.37, "Ga9–O97": 2.65, "In25–O117": 2.9, "In26–O93": 3.02, "In27–O257": 2.75, "In34–O256": 2.94, "In35–O256": 3.51, "In39–O72": 3.05, "Zn43–O245": 2.97, "Zn46–O92": 3.27, "O139–Al142": 2.89, "Al150–O236": 3.62, "Al151–O236": 3.55, "Al165–O222": 2.84, "Al168–O250": 2.57, "Al170–O252": 2.8}, "largest_move_of_a_host_atom_angstrom": {"within 5 Å": 1.35, "beyond": 1.72}, "localised_orbitals": [{"eV": 2.51, "spin": "both", "filling": 0.0, "share_on_the_near_atoms": 0.93, "largest_shares": {"N271": 0.47, "O257": 0.25, "O256": 0.15}}], "included_correction_for_periodic_images_eV": 2.61, "near_atoms_angstrom": {"O73": [-0.26, -0.09, -2.14], "O257": [-1.93, -1.16, 0.2], "Al181": [1.01, 1.21, -1.63], "O256": [-1.41, -0.03, 1.87], "In32": [-2.02, 1.24, 0.14], "N271": [-1.61, -1.19, 1.37], "O208": [-0.58, 2.2, -1.14], "Ga5": [1.26, -2.34, 0.7], "O114": [1.86, 2.04, -0.3], "O89": [0.83, -2.44, -1.1], "Al160": [1.01, -1.3, -2.41], "O121": [0.95, -1.54, 2.38], "O194": [2.22, -0.03, -2.08], "Al166": [-1.37, 1.22, -2.66], "O209": [-2.9, 1.21, -1.78], "O109": [-2.22, 2.99, 1.25], "In34": [0.67, 0.04, 3.94], "O93": [3.11, -2.4, 0.76], "O96": [0.43, -4.01, 0.79], "Al143": [0.27, -4.33, -1.09], "Ga9": [3.51, -4.11, 0.07], "O92": [2.17, -4.87, -0.99], "O97": [3.76, -3.44, -2.48], "Al165": [2.97, -3.04, -4.03], "Al170": [5.23, -2.43, -2.36], "O128": [3.82, -4.98, 1.7], "Al187": [3.02, -5.26, -2.52], "O252": [5.31, -4.45, -0.43], "O122": [2.2, 4.23, -9.92], "In39": [3.7, 4.04, 9.68], "O229": [4.77, -5.22, -9.5], "In31": [3.51, -4.18, 11.12], "O225": [3.82, 2.93, -11.75], "In25": [3.7, 5.02, -11.31], "O117": [4.42, 4.86, 11.52], "O106": [2.21, -4.98, -12.45], "O204": [-5.23, -5.0, -11.77], "Ga8": [-4.88, 5.18, 12.24]}}, "higher_forms_without_the_electronic_search": {"r²SCAN": [{"eV_higher": 0.24, "net_spin_moment_mu_B": 0, "new_bonds_angstrom": {"Ga5–O93": 1.87, "Ga8–O130": 2.29, "Ga9–O252": 1.9, "Ga15–O128": 2.12, "Ga17–O245": 2.08, "In21–O72": 2.25, "In25–O204": 2.33, "In32–O208": 2.18, "In33–O242": 2.44, "In35–O64": 2.33, "In39–O117": 2.15, "Zn49–O88": 1.99, "Zn51–O232": 2.13, "O73–Al181": 1.9, "O139–Al141": 2.01, "Al162–O239": 2.01, "Al170–O222": 1.79, "Al181–O236": 1.8, "Al185–O236": 1.93, "Al187–O249": 2.05, "O256–N271": 1.29, "O257–N271": 1.22}, "broken_bonds_angstrom": {"Ga5–O257": 3.6, "Ga9–O89": 3.33, "Ga9–O97": 2.65, "In25–O117": 2.88, "In26–O93": 3.03, "In32–O257": 2.57, "In34–O256": 3.13, "In35–O256": 3.9, "In39–O72": 3.02, "Zn42–O256": 3.3, "Zn43–O245": 2.97, "Zn46–O92": 3.18, "O139–Al142": 2.85, "Al150–O236": 3.61, "Al151–O236": 3.51, "Al165–O222": 2.84, "Al168–O250": 2.59, "Al170–O252": 2.79}}, {"eV_higher": 0.37, "net_spin_moment_mu_B": 0, "new_bonds_angstrom": {"Ga5–O93": 1.84, "Ga9–O252": 2.02, "In21–O72": 2.24, "In25–O204": 2.31, "In32–O73": 2.41, "In33–O242": 2.42, "In39–O117": 2.16, "Zn46–O208": 2.15, "Zn49–O88": 2.14, "Zn51–O232": 2.19, "O73–Al181": 1.89, "O86–Al185": 1.95, "O139–Al141": 1.97, "Al162–O239": 1.94, "Al166–O236": 1.99, "Al170–O222": 1.77, "Al181–O236": 1.82, "Al187–O249": 1.86, "O256–N271": 1.29, "O257–N271": 1.22}, "broken_bonds_angstrom": {"Ga5–O257": 3.52, "Ga9–O89": 3.28, "In25–O117": 2.79, "In26–O93": 2.79, "In27–O257": 2.57, "In34–O256": 2.99, "In35–O256": 3.29, "In39–O72": 3.04, "Zn42–O256": 2.48, "Zn46–O92": 3.22, "O86–Al143": 2.34, "O97–Al187": 2.68, "O139–Al142": 2.72, "Al150–O236": 3.54, "Al151–O236": 3.16, "Al165–O222": 2.88, "Al168–O250": 2.56, "Al170–O252": 2.77}}]}}, {"charge": "+4", "formation_energy_eV": {"HSE06": -0.7, "HISS": -2.39, "r²SCAN": 3.08}, "in_HSE06": {"net_spin_moment_mu_B": 1, "atoms": [{"atom": "N271", "bonds_angstrom": {"O257": 1.301, "O256": 1.378}, "bond_angles_degrees": [107.0], "iao_charge": 0.11}, {"atom": "Ga5", "bonds_angstrom": {"O96": 1.87, "O89": 1.875, "O93": 1.907, "O121": 1.918}, "bond_angles_degrees": [82.8, 90.2, 97.2, 106.4, 108.0, 164.7], "iao_charge": 1.07, "iao_charge_in_the_clean_stack": 1.09}, {"atom": "O257", "bonds_angstrom": {"N271": 1.301, "In27": 2.229, "In32": 2.34}, "bond_angles_degrees": [93.0, 115.7, 148.5], "iao_charge": -0.41, "iao_charge_in_the_clean_stack": -0.83}, {"atom": "Ga9", "bonds_angstrom": {"O92": 1.869, "O93": 1.874, "O128": 1.881, "O252": 1.892}, "bond_angles_degrees": [87.8, 99.1, 112.3, 115.7, 118.1, 120.2], "iao_charge": 1.08, "iao_charge_in_the_clean_stack": 1.07}, {"atom": "O89", "bonds_angstrom": {"Al160": 1.735, "Ga5": 1.875, "Al143": 1.946}, "bond_angles_degrees": [97.8, 130.5, 131.7], "iao_charge": -0.84, "iao_charge_in_the_clean_stack": -0.79}, {"atom": "O97", "bonds_angstrom": {"Al165": 1.774, "Al170": 1.787, "Al187": 1.954}, "bond_angles_degrees": [91.6, 109.2, 144.1], "iao_charge": -0.89, "iao_charge_in_the_clean_stack": -0.84}, {"atom": "In25", "bonds_angstrom": {"O106": 2.122, "O225": 2.135, "O122": 2.211, "O229": 2.241, "O204": 2.349}, "iao_charge": 1.34, "iao_charge_in_the_clean_stack": 1.31}, {"atom": "O117", "bonds_angstrom": {"Ga8": 1.873, "In39": 2.149, "In31": 2.213}, "bond_angles_degrees": [91.7, 107.5, 131.0], "iao_charge": -0.82, "iao_charge_in_the_clean_stack": -0.82}], "new_bonds_angstrom": {"Ga5–O93": 1.91, "Ga9–O252": 1.89, "Ga15–O128": 2.08, "Ga17–O245": 2.13, "In21–O72": 2.28, "In25–O204": 2.35, "In32–O208": 2.21, "In35–O64": 2.45, "In39–O117": 2.15, "Zn49–O88": 1.98, "Zn51–O232": 2.22, "O73–Al181": 1.89, "O139–Al141": 2.01, "Al162–O239": 2.05, "Al170–O222": 1.81, "Al181–O236": 1.8, "Al185–O236": 1.91, "Al187–O249": 2.06, "O256–N271": 1.38, "O257–N271": 1.3}, "broken_bonds_angstrom": {"Ga5–O257": 3.3, "Ga9–O89": 3.29, "Ga9–O97": 2.69, "In25–O117": 2.82, "In26–O93": 3.22, "In29–O263": 2.84, "In34–O256": 2.79, "In35–O256": 3.51, "In39–O72": 3.03, "Zn43–O245": 2.91, "Zn46–O92": 3.27, "O139–Al142": 2.84, "Al150–O236": 3.6, "Al151–O236": 3.53, "Al165–O222": 2.84, "Al168–O250": 2.55, "Al170–O252": 2.7}, "largest_move_of_a_host_atom_angstrom": {"within 5 Å": 1.11, "beyond": 1.7}, "hirshfeld_spins": {"N271": 0.56, "O257": 0.22, "O256": 0.1}, "hyperfine_couplings_MHz": [{"atom": "In32", "isotope": "In-115", "isotropic": 177.1, "principal_values": [171.6, 172.4, 187.4]}, {"atom": "N271", "isotope": "N-14", "isotropic": 38.3, "principal_values": [-0.6, 1.3, 114.3]}, {"atom": "O257", "isotope": "O-17", "isotropic": -22.3, "principal_values": [-99.5, 15.3, 17.4]}, {"atom": "Ga5", "isotope": "Ga-69", "isotropic": 46.3, "principal_values": [41.0, 42.2, 55.9]}], "localised_orbitals": [{"eV": -0.05, "spin": "up", "filling": 1.0, "share_on_the_near_atoms": 0.95, "largest_shares": {"N271": 0.44, "O257": 0.25, "O256": 0.14}}, {"eV": 3.21, "spin": "down", "filling": 0.0, "share_on_the_near_atoms": 0.79, "largest_shares": {"N271": 0.38, "O257": 0.14, "Ga5": 0.07, "O256": 0.07}}], "included_correction_for_periodic_images_eV": 1.79, "near_atoms_angstrom": {"N271": [-1.09, -1.22, 1.11], "O256": [-1.11, -0.02, 1.78], "O73": [-0.29, -0.12, -2.16], "Al181": [0.96, 1.19, -1.63], "O257": [-2.04, -1.17, 0.21], "In32": [-2.06, 1.17, 0.19], "O208": [-0.63, 2.16, -1.17], "Ga5": [1.03, -2.27, 0.74], "O114": [1.81, 2.03, -0.3], "O89": [0.8, -2.47, -1.11], "Al160": [0.99, -1.33, -2.4], "O194": [2.19, -0.06, -2.06], "O121": [1.05, -1.61, 2.54], "Al166": [-1.44, 1.15, -2.62], "O209": [-2.95, 1.14, -1.73], "O93": [2.93, -2.41, 0.77], "O109": [-2.22, 2.99, 1.24], "In34": [0.69, 0.04, 3.92], "O96": [0.37, -4.02, 0.78], "In27": [-3.11, -3.09, -0.16], "Al143": [0.27, -4.35, -1.1], "Ga9": [3.39, -4.1, 0.1], "O92": [2.12, -4.91, -1.0], "O97": [3.72, -3.44, -2.48], "Al165": [2.95, -3.04, -4.03], "Al170": [5.22, -2.48, -2.3], "O128": [3.81, -4.95, 1.73], "Al187": [3.0, -5.26, -2.53], "O252": [5.16, -4.46, -0.46], "O122": [2.19, 4.23, -9.92], "In39": [3.78, 4.06, 9.7], "O229": [4.77, -5.23, -9.5], "In31": [3.52, -4.17, 11.13], "O225": [3.81, 2.92, -11.73], "In25": [3.71, 5.02, -11.33], "O117": [4.43, 4.87, 11.58], "O106": [2.21, -4.98, -12.45], "O204": [-5.21, -4.99, -11.76], "Ga8": [-4.85, 5.18, 12.25]}}}, {"charge": "+3", "formation_energy_eV": {"HSE06": 0.93, "HISS": -0.47, "r²SCAN": 3.8}, "in_HSE06": {"net_spin_moment_mu_B": 2, "atoms": [{"atom": "N271", "bonds_angstrom": {"O257": 1.231, "Ga5": 2.125, "In32": 2.325}, "bond_angles_degrees": [100.6, 111.8, 132.3], "iao_charge": -0.1}, {"atom": "O257", "bonds_angstrom": {"N271": 1.231, "In27": 2.361}, "bond_angles_degrees": [116.7], "iao_charge": -0.2, "iao_charge_in_the_clean_stack": -0.83}, {"atom": "Ga5", "bonds_angstrom": {"O93": 1.863, "O121": 1.889, "O96": 1.893, "O89": 2.009, "N271": 2.125}, "iao_charge": 1.03, "iao_charge_in_the_clean_stack": 1.09}, {"atom": "In22", "bonds_angstrom": {"O203": 2.062, "O231": 2.068, "O131": 2.11, "O64": 2.143, "O77": 2.29}, "iao_charge": 1.26, "iao_charge_in_the_clean_stack": 1.23}, {"atom": "O65", "bonds_angstrom": {"Ga19": 1.813, "Zn46": 1.876, "In35": 2.208}, "bond_angles_degrees": [111.9, 123.8, 124.2], "iao_charge": -0.99, "iao_charge_in_the_clean_stack": -0.95}, {"atom": "In26", "bonds_angstrom": {"O80": 2.058, "O198": 2.069, "O69": 2.125, "O76": 2.226, "O214": 2.365, "O87": 2.436}, "iao_charge": 1.25, "iao_charge_in_the_clean_stack": 1.21}, {"atom": "O93", "bonds_angstrom": {"Ga5": 1.863, "Ga9": 1.927, "Zn48": 2.043}, "bond_angles_degrees": [93.6, 97.5, 136.8], "iao_charge": -0.92, "iao_charge_in_the_clean_stack": -0.95}, {"atom": "In27", "bonds_angstrom": {"O118": 2.084, "O116": 2.096, "O69": 2.138, "O252": 2.145, "O257": 2.361}, "iao_charge": 1.23, "iao_charge_in_the_clean_stack": 1.25}], "new_bonds_angstrom": {"Ga5–O93": 1.86, "Ga5–N271": 2.12, "In21–O72": 2.35, "In26–O87": 2.44, "In27–O252": 2.14, "In32–N271": 2.33, "In37–O218": 2.4, "In39–O117": 2.2, "Zn49–O88": 2.17, "O73–Al181": 1.84, "O86–Al185": 2.05, "Al162–O239": 2.05, "Al170–O222": 1.87, "Al187–O249": 1.86, "O257–N271": 1.23}, "broken_bonds_angstrom": {"Ga5–O257": 2.82, "In22–O65": 3.02, "In26–O93": 3.27, "In27–O198": 2.84, "In32–O257": 2.82, "In37–O100": 2.99, "In39–O72": 3.23, "Zn46–O92": 3.0, "O97–Al187": 2.81, "Al150–O236": 2.6, "Al165–O222": 2.85}, "largest_move_of_a_host_atom_angstrom": {"within 5 Å": 0.85, "beyond": 0.74}, "hirshfeld_spins": {"N271": 0.97, "O257": 0.67}, "hyperfine_couplings_MHz": [{"atom": "Ga5", "isotope": "Ga-69", "isotropic": 85.2, "principal_values": [74.2, 75.5, 105.8]}, {"atom": "In32", "isotope": "In-115", "isotropic": 79.0, "principal_values": [65.5, 68.8, 102.6]}, {"atom": "O257", "isotope": "O-17", "isotropic": -30.8, "principal_values": [-79.5, -45.4, 32.5]}, {"atom": "N271", "isotope": "N-14", "isotropic": 21.2, "principal_values": [-9.5, 25.7, 47.5]}], "localised_orbitals": [{"eV": -0.38, "spin": "up", "filling": 1.0, "share_on_the_near_atoms": 0.59, "largest_shares": {"N271": 0.31, "O257": 0.19, "O130": 0.13}}, {"eV": 2.22, "spin": "down", "filling": 0.0, "share_on_the_near_atoms": 0.94, "largest_shares": {"O257": 0.32, "N271": 0.29, "In32": 0.1, "Ga5": 0.07}}, {"eV": 3.75, "spin": "down", "filling": 0.0, "share_on_the_near_atoms": 0.46, "largest_shares": {"N271": 0.25, "O257": 0.1, "In28": 0.05}}], "included_correction_for_periodic_images_eV": 0.93, "near_atoms_angstrom": {"N271": [-1.23, -1.31, 0.33], "O73": [-0.22, -0.12, -2.05], "Al181": [1.06, 1.13, -1.61], "In32": [-2.09, 0.84, 0.51], "Ga5": [0.71, -2.11, 0.69], "O114": [1.79, 1.98, -0.26], "O256": [-1.23, 0.7, 2.38], "O121": [0.67, -1.46, 2.46], "Al160": [1.0, -1.37, -2.46], "O257": [-2.11, -1.95, 0.9], "O89": [0.87, -2.62, -1.25], "O208": [-0.2, 2.35, -1.92], "O194": [2.22, -0.1, -2.14], "Al166": [-1.4, 1.16, -2.57], "O93": [2.55, -1.9, 0.59], "O209": [-2.74, 1.18, -1.45], "Zn46": [0.81, 3.55, 0.19], "O109": [-2.33, 2.86, 1.07], "In34": [0.47, 0.29, 3.8], "Zn48": [2.85, -1.28, 2.51], "O96": [0.27, -3.95, 0.69], "O80": [-4.17, 0.81, 0.55], "O118": [-1.56, -3.69, -1.55], "In35": [-1.32, 2.84, 3.02], "O65": [-0.09, 4.15, 1.73], "O231": [0.52, 2.33, 3.83], "Ga9": [2.81, -3.52, -0.43], "O76": [4.12, 0.28, 1.94], "O214": [4.68, 0.56, -0.85], "In27": [-3.29, -3.53, -0.39], "O77": [3.18, 3.3, 2.0], "O69": [-4.55, -1.89, -0.89], "O87": [-4.46, -0.39, 3.0], "In26": [-5.36, -0.85, 0.78], "Ga19": [0.24, -5.1, 2.07], "O116": [-2.62, -4.85, 1.09], "In22": [1.98, 3.79, 3.89], "O198": [-4.92, -2.63, 1.74], "O131": [1.62, -5.24, 3.23], "O252": [-5.17, -4.41, -0.94], "O203": [3.31, 3.03, 5.28], "O64": [0.96, 4.75, 5.5]}}, "higher_forms_without_the_electronic_search": {"HSE06": [{"eV_higher": 0.21, "net_spin_moment_mu_B": 2, "new_bonds_angstrom": {"Ga5–O93": 1.89, "Ga9–O252": 1.96, "In21–O72": 2.29, "In27–N271": 2.36, "In32–N271": 2.22, "In39–O117": 2.19, "Zn48–O67": 2.06, "Zn49–O88": 2.03, "Zn51–O232": 2.24, "O73–Al181": 1.83, "O86–Al185": 2.11, "Al162–O239": 1.95, "Al170–O222": 1.78, "Al187–O249": 1.85, "O257–N271": 1.21}, "broken_bonds_angstrom": {"Ga5–O257": 2.59, "Ga9–O89": 3.19, "In22–O65": 3.04, "In25–O117": 2.64, "In27–O257": 2.96, "In32–O257": 2.97, "In39–O72": 3.15, "Zn46–O92": 3.12, "Zn48–O93": 2.69, "O97–Al187": 2.76, "Al165–O222": 2.91, "Al170–O252": 2.77}}], "r²SCAN": [{"eV_higher": 0.13, "net_spin_moment_mu_B": 2, "new_bonds_angstrom": {"Ga5–O93": 1.89, "Ga9–O252": 1.98, "In25–O204": 2.48, "In27–N271": 2.36, "In32–N271": 2.23, "In39–O117": 2.22, "Zn48–O67": 2.06, "Zn49–O88": 2.04, "Zn51–O232": 2.23, "O73–Al181": 1.84, "O86–Al185": 2.12, "Al162–O239": 1.96, "Al170–O222": 1.78, "Al187–O249": 1.85, "O257–N271": 1.23}, "broken_bonds_angstrom": {"Ga5–O257": 2.58, "Ga9–O89": 3.18, "In22–O65": 2.85, "In25–O117": 2.58, "In27–O257": 2.99, "In32–O257": 2.99, "In39–O72": 3.12, "Zn46–O92": 3.14, "Zn48–O93": 2.67, "O97–Al187": 2.8, "Al150–O236": 2.54, "Al165–O222": 2.92, "Al170–O252": 2.77}}, {"eV_higher": 0.16, "net_spin_moment_mu_B": 2, "new_bonds_angstrom": {"Ga5–O93": 1.89, "Ga5–N271": 2.32, "Ga9–O252": 1.98, "In25–O204": 2.47, "In39–O117": 2.19, "Zn48–O67": 2.06, "Zn49–O88": 2.02, "Zn51–O232": 2.17, "O73–Al181": 1.95, "Al162–O239": 1.96, "Al170–O222": 1.78, "Al181–N271": 2.03, "Al187–O249": 1.85, "O257–N271": 1.25}, "broken_bonds_angstrom": {"Ga5–O257": 2.68, "Ga9–O89": 3.11, "In22–O65": 2.98, "In25–O117": 2.7, "In27–O257": 3.81, "In39–O72": 3.11, "Zn46–O92": 2.98, "Zn48–O93": 2.65, "Zn49–O80": 2.35, "O97–Al187": 2.85, "Al159–O249": 2.38, "Al165–O222": 2.97, "Al170–O252": 2.79}}, {"eV_higher": 0.2, "net_spin_moment_mu_B": 0, "new_bonds_angstrom": {"Ga5–O93": 1.86, "Ga5–N271": 2.05, "In26–O87": 2.4, "In27–O252": 2.16, "In32–N271": 2.24, "In37–O218": 2.4, "In39–O117": 2.21, "Zn49–O88": 2.21, "O73–Al181": 1.87, "O86–Al185": 2.08, "Al162–O239": 2.08, "Al170–O222": 1.9, "Al187–O249": 1.86, "O257–N271": 1.22}, "broken_bonds_angstrom": {"Ga5–O257": 2.77, "In22–O65": 2.87, "In26–O93": 3.32, "In32–O257": 2.71, "In37–O100": 2.9, "In39–O72": 3.19, "Zn46–O92": 2.92, "O97–Al187": 2.81, "Al150–O236": 2.69, "Al165–O222": 2.85}}, {"eV_higher": 0.44, "net_spin_moment_mu_B": 0, "new_bonds_angstrom": {"Ga5–O93": 1.86, "In26–O87": 2.44, "In27–O252": 2.17, "In32–N271": 2.25, "In37–O218": 2.39, "In39–O117": 2.19, "Zn49–O88": 2.22, "O73–N271": 1.61, "Al162–O239": 2.09, "Al170–O222": 1.93, "Al181–N271": 1.93, "Al187–O249": 1.86, "O257–N271": 1.36}, "broken_bonds_angstrom": {"In22–O65": 2.93, "In25–O117": 2.55, "In26–O93": 3.21, "In27–O257": 3.54, "In37–O100": 2.85, "In39–O72": 3.18, "O97–Al187": 2.77, "Al165–O222": 2.81}}, {"eV_higher": 0.52, "net_spin_moment_mu_B": 0, "new_bonds_angstrom": {"Ga5–O93": 2.0, "Ga5–N271": 2.09, "Ga9–O252": 1.92, "Ga15–O128": 2.1, "Ga17–O245": 2.22, "In21–O72": 2.28, "In25–O204": 2.35, "In32–O208": 2.28, "In35–O64": 2.45, "In39–O117": 2.18, "Zn43–O85": 2.28, "Zn49–O88": 2.0, "Zn51–O232": 2.26, "O73–Al181": 1.9, "O139–Al141": 2.04, "Al162–O239": 2.11, "Al170–O222": 1.84, "Al181–O236": 1.8, "Al185–O236": 1.91, "Al187–O249": 2.05, "O256–N271": 1.48, "O257–N271": 1.41}, "broken_bonds_angstrom": {"Ga5–O257": 3.05, "Ga9–O89": 3.22, "Ga9–O97": 2.66, "In25–O117": 2.78, "In26–O93": 3.23, "In35–O256": 3.45, "In39–O72": 2.99, "Zn43–O245": 2.82, "Zn46–O92": 3.19, "O139–Al142": 2.8, "Al150–O236": 3.59, "Al151–O236": 3.51, "Al165–O222": 2.85, "Al168–O250": 2.59, "Al170–O252": 2.6}}, {"eV_higher": 0.71, "net_spin_moment_mu_B": 0, "new_bonds_angstrom": {"Ga5–O93": 1.9, "Ga5–N271": 2.01, "In27–O252": 2.22, "In39–O117": 2.2, "Zn49–O88": 2.04, "Zn51–O232": 2.18, "O73–Al181": 2.07, "Al181–N271": 2.07, "Al187–O249": 1.93, "O257–N271": 1.25}, "broken_bonds_angstrom": {"Ga5–O257": 2.57, "Ga9–O89": 2.5, "In22–O65": 3.06, "In25–O117": 2.65, "In27–O257": 3.26, "In39–O72": 3.13, "Zn48–O93": 2.39, "Zn51–O252": 2.47, "O97–Al187": 2.41, "Al159–O249": 2.33}}]}}, {"charge": "+2", "formation_energy_eV": {"HSE06": 2.23, "HISS": 1.3, "r²SCAN": 4.28}, "in_HSE06": {"net_spin_moment_mu_B": 1, "atoms": [{"atom": "N271", "bonds_angstrom": {"O257": 1.327, "Ga5": 1.94, "In32": 2.136}, "bond_angles_degrees": [99.0, 110.2, 138.2], "iao_charge": -0.26}, {"atom": "O257", "bonds_angstrom": {"N271": 1.327, "In27": 2.186}, "bond_angles_degrees": [119.4], "iao_charge": -0.44, "iao_charge_in_the_clean_stack": -0.83}, {"atom": "Ga5", "bonds_angstrom": {"O93": 1.865, "O96": 1.918, "O121": 1.936, "N271": 1.94, "O89": 2.209}, "iao_charge": 1.01, "iao_charge_in_the_clean_stack": 1.09}, {"atom": "In22", "bonds_angstrom": {"O231": 2.063, "O203": 2.068, "O131": 2.111, "O64": 2.152, "O77": 2.309}, "iao_charge": 1.25, "iao_charge_in_the_clean_stack": 1.23}, {"atom": "O65", "bonds_angstrom": {"Ga19": 1.816, "Zn46": 1.882, "In35": 2.22}, "bond_angles_degrees": [110.9, 124.5, 124.6], "iao_charge": -0.99, "iao_charge_in_the_clean_stack": -0.95}, {"atom": "In26", "bonds_angstrom": {"O80": 2.046, "O198": 2.075, "O69": 2.106, "O76": 2.249, "O214": 2.4, "O87": 2.402}, "iao_charge": 1.25, "iao_charge_in_the_clean_stack": 1.21}, {"atom": "O93", "bonds_angstrom": {"Ga5": 1.865, "Ga9": 1.947, "Zn48": 1.997}, "bond_angles_degrees": [94.6, 98.7, 129.7], "iao_charge": -0.93, "iao_charge_in_the_clean_stack": -0.95}, {"atom": "In27", "bonds_angstrom": {"O118": 2.098, "O116": 2.105, "O69": 2.144, "O257": 2.186, "O252": 2.259}, "iao_charge": 1.24, "iao_charge_in_the_clean_stack": 1.25}], "new_bonds_angstrom": {"Ga5–O93": 1.87, "Ga5–N271": 1.94, "In21–O72": 2.35, "In26–O87": 2.4, "In27–O252": 2.26, "In32–N271": 2.14, "In37–O218": 2.39, "In39–O117": 2.22, "O73–Al181": 1.85, "O86–Al185": 2.04, "Al162–O239": 2.15, "Al170–O222": 1.96, "Al187–O249": 1.88, "O257–N271": 1.33}, "broken_bonds_angstrom": {"Ga5–O257": 2.7, "In22–O65": 3.0, "In26–O93": 3.48, "In27–O198": 2.74, "In32–O257": 2.69, "In37–O100": 3.07, "In39–O72": 3.24, "Zn46–O92": 2.86, "O97–Al187": 2.73, "Al165–O222": 2.78}, "largest_move_of_a_host_atom_angstrom": {"within 5 Å": 0.97, "beyond": 0.74}, "hirshfeld_spins": {"N271": 0.61, "O257": 0.27}, "hyperfine_couplings_MHz": [{"atom": "In32", "isotope": "In-115", "isotropic": -259.7, "principal_values": [-269.0, -257.5, -252.6]}, {"atom": "In27", "isotope": "In-115", "isotropic": 228.5, "principal_values": [216.2, 216.4, 252.8]}, {"atom": "O257", "isotope": "O-17", "isotropic": -29.2, "principal_values": [-126.1, 16.8, 21.7]}, {"atom": "N271", "isotope": "N-14", "isotropic": 42.6, "principal_values": [4.6, 8.5, 114.9]}], "localised_orbitals": [{"eV": 0.28, "spin": "up", "filling": 1.0, "share_on_the_near_atoms": 0.92, "largest_shares": {"O257": 0.37, "N271": 0.29}}, {"eV": 0.33, "spin": "up", "filling": 1.0, "share_on_the_near_atoms": 0.92, "largest_shares": {"N271": 0.45, "O257": 0.31}}, {"eV": 0.57, "spin": "down", "filling": 1.0, "share_on_the_near_atoms": 0.92, "largest_shares": {"O257": 0.36, "N271": 0.28, "In32": 0.06}}, {"eV": 4.0, "spin": "down", "filling": 0.0, "share_on_the_near_atoms": 0.71, "largest_shares": {"N271": 0.4, "O257": 0.17}}], "included_correction_for_periodic_images_eV": 0.39, "near_atoms_angstrom": {"N271": [-1.19, -1.17, 0.37], "O73": [-0.21, -0.16, -2.08], "Al181": [1.07, 1.08, -1.56], "Ga5": [0.52, -2.02, 0.71], "In32": [-2.05, 0.78, 0.51], "O114": [1.77, 1.97, -0.23], "O256": [-1.22, 0.74, 2.48], "O93": [2.36, -1.76, 0.52], "O257": [-2.17, -1.87, 0.92], "O121": [0.68, -1.46, 2.55], "Al160": [1.01, -1.41, -2.49], "O208": [-0.12, 2.29, -2.06], "O194": [2.22, -0.11, -2.16], "Al166": [-1.41, 1.13, -2.57], "O89": [0.91, -2.72, -1.35], "O209": [-2.74, 1.23, -1.48], "Zn46": [0.86, 3.6, 0.21], "O109": [-2.31, 2.83, 1.07], "In34": [0.46, 0.32, 3.83], "Zn48": [2.8, -1.31, 2.41], "O96": [0.25, -3.92, 0.67], "O80": [-4.14, 0.83, 0.55], "O118": [-1.56, -3.72, -1.55], "Ga9": [2.65, -3.42, -0.46], "In35": [-1.31, 2.85, 3.02], "O65": [-0.07, 4.17, 1.74], "O76": [4.11, 0.28, 1.93], "O231": [0.52, 2.38, 3.89], "In27": [-3.19, -3.39, -0.27], "O214": [4.69, 0.58, -0.86], "O77": [3.17, 3.33, 1.97], "O69": [-4.56, -1.87, -0.89], "O87": [-4.48, -0.38, 3.01], "In26": [-5.3, -0.84, 0.8], "Ga19": [0.23, -5.07, 2.06], "O116": [-2.63, -4.89, 1.1], "In22": [1.99, 3.83, 3.89], "O198": [-4.9, -2.64, 1.74], "O131": [1.61, -5.2, 3.23], "O252": [-5.11, -4.37, -0.98], "O203": [3.31, 3.07, 5.28], "O64": [1.0, 4.81, 5.54]}}, "higher_forms_without_the_electronic_search": {"r²SCAN": [{"eV_higher": 0.24, "net_spin_moment_mu_B": 1, "new_bonds_angstrom": {"Ga5–O93": 1.9, "Ga5–N271": 1.9, "In27–O252": 2.19, "In37–O218": 2.48, "In39–O117": 2.2, "Zn49–O88": 2.15, "O73–Al181": 2.12, "Al162–O239": 2.1, "Al170–O222": 1.92, "Al181–N271": 1.94, "Al187–O249": 1.86, "O257–N271": 1.36}, "broken_bonds_angstrom": {"Ga5–O257": 2.48, "In22–O65": 2.9, "In25–O117": 2.59, "In26–O93": 2.8, "In27–O257": 3.35, "In37–O100": 2.67, "In39–O72": 3.14, "Zn46–O92": 2.6, "O97–Al187": 2.79, "Al159–O249": 2.35, "Al165–O222": 2.87}}, {"eV_higher": 0.34, "net_spin_moment_mu_B": 1, "new_bonds_angstrom": {"Ga5–O93": 1.92, "Ga5–N271": 1.91, "In39–O117": 2.24, "Zn49–O88": 2.1, "O73–Al181": 2.08, "Al181–N271": 1.97, "Al187–O249": 1.94, "O257–N271": 1.37}, "broken_bonds_angstrom": {"Ga5–O257": 2.51, "Ga9–O89": 2.4, "In22–O65": 2.86, "In25–O117": 2.57, "In26–O93": 2.64, "In27–O257": 3.03, "In39–O72": 3.12, "Zn46–O92": 2.59, "O97–Al187": 2.46}}]}}, {"charge": "+1", "formation_energy_eV": {"HSE06": 2.74, "HISS": 2.46, "r²SCAN": 3.75}, "in_HSE06": {"net_spin_moment_mu_B": 0, "atoms": [{"atom": "N271", "bonds_angstrom": {"O73": 1.545, "Al181": 1.87, "Ga5": 2.037, "In32": 2.272}, "bond_angles_degrees": [90.2, 91.8, 106.1, 106.4, 121.4, 137.4], "iao_charge": -0.6}, {"atom": "In22", "bonds_angstrom": {"O231": 2.058, "O203": 2.075, "O131": 2.141, "O64": 2.165, "O77": 2.217}, "iao_charge": 1.25, "iao_charge_in_the_clean_stack": 1.23}, {"atom": "O65", "bonds_angstrom": {"Ga19": 1.813, "Zn46": 1.968, "In35": 2.261}, "bond_angles_degrees": [98.9, 121.8, 138.5], "iao_charge": -0.99, "iao_charge_in_the_clean_stack": -0.95}, {"atom": "In37", "bonds_angstrom": {"O203": 2.058, "O261": 2.112, "O242": 2.114, "O68": 2.207, "O218": 2.469}, "iao_charge": 1.2, "iao_charge_in_the_clean_stack": 1.18}, {"atom": "O100", "bonds_angstrom": {"Ga15": 1.814, "Zn57": 2.027, "Zn45": 2.042}, "bond_angles_degrees": [99.6, 102.9, 138.8], "iao_charge": -1.06, "iao_charge_in_the_clean_stack": -1.0}, {"atom": "In39", "bonds_angstrom": {"O102": 2.064, "O70": 2.096, "O218": 2.098, "O261": 2.204, "O117": 2.244}, "iao_charge": 1.24, "iao_charge_in_the_clean_stack": 1.25}, {"atom": "O72", "bonds_angstrom": {"Ga1": 1.844, "Ga2": 1.882, "In21": 2.369}, "bond_angles_degrees": [111.0, 115.2, 117.0], "iao_charge": -0.8, "iao_charge_in_the_clean_stack": -0.8}], "new_bonds_angstrom": {"Ga5–N271": 2.04, "In21–O72": 2.37, "In32–N271": 2.27, "In37–O218": 2.47, "In39–O117": 2.24, "O73–N271": 1.54, "Al181–N271": 1.87}, "broken_bonds_angstrom": {"In22–O65": 3.11, "In37–O100": 2.88, "In39–O72": 3.23}, "largest_move_of_a_host_atom_angstrom": {"within 5 Å": 0.67, "beyond": 0.66}, "included_correction_for_periodic_images_eV": 0.12, "near_atoms_angstrom": {"N271": [-0.21, -0.17, -0.48], "Al181": [0.95, 1.16, -1.09], "Ga5": [-0.07, -1.93, 0.53], "O73": [-0.56, -0.54, -1.94], "In32": [-2.17, 0.35, 0.53], "O257": [-1.91, -1.79, 0.86], "O121": [0.73, -1.49, 2.23], "O256": [-1.22, 0.59, 2.45], "O194": [1.95, 0.08, -2.08], "O208": [-0.22, 2.11, -2.02], "Al160": [1.02, -1.39, -2.39], "O114": [1.89, 2.31, -0.22], "Al166": [-1.53, 0.96, -2.47], "O89": [1.07, -2.63, -1.15], "O209": [-2.88, 1.02, -1.43], "O109": [-2.32, 2.61, 1.0], "In34": [0.46, 0.28, 3.76], "In35": [-1.28, 2.78, 2.84], "Zn46": [1.2, 4.11, 0.06], "O65": [-0.08, 4.2, 1.56], "O231": [0.51, 2.35, 3.77], "O77": [3.2, 3.37, 2.07], "Ga19": [0.14, -5.06, 2.0], "In22": [1.97, 3.8, 3.86], "Zn45": [3.16, -4.31, 2.98], "O131": [1.49, -5.21, 3.24], "Ga15": [4.77, 4.16, 2.58], "O203": [3.28, 3.03, 5.28], "In21": [3.13, 1.1, 6.14], "O64": [1.04, 4.81, 5.53], "O100": [4.44, 5.38, 3.89], "O68": [-4.65, 3.54, 6.19], "Zn57": [5.46, -4.33, 5.07], "Ga1": [-4.72, 2.04, 7.29], "In37": [4.3, 4.29, 6.55], "O242": [4.09, -4.61, 6.57], "O72": [4.56, 1.79, 7.9], "O261": [2.74, 4.27, 7.97], "Ga2": [4.35, 0.85, 9.51], "O218": [5.25, 4.88, 8.75], "In39": [3.7, 4.13, 9.95], "O70": [2.28, -5.34, 10.15], "O102": [4.09, 2.26, 10.73], "O117": [4.43, 4.92, 11.92]}}, "change of HSE06's formation energy in a cell of twice the area, eV": -0.04, "higher_forms_without_the_electronic_search": {"r²SCAN": [{"eV_higher": 0.39, "net_spin_moment_mu_B": 0, "new_bonds_angstrom": {"Ga5–N271": 2.1, "In24–O110": 2.3, "In24–O231": 2.4, "In32–N271": 2.17, "In37–O218": 2.32, "In39–O117": 2.18, "Zn42–O248": 2.23, "Zn43–O85": 2.19, "Zn44–O104": 2.23, "Al181–N271": 1.89, "O256–N271": 1.5}, "broken_bonds_angstrom": {"In22–O65": 3.16, "In24–O248": 3.38, "In32–O256": 2.86, "In37–O100": 3.0, "In39–O72": 3.34, "Zn42–O256": 4.43, "Zn43–O104": 2.66}}, {"eV_higher": 0.69, "net_spin_moment_mu_B": 0, "new_bonds_angstrom": {"Ga5–O93": 2.06, "Ga5–N271": 2.05, "In32–N271": 2.23, "In39–O117": 2.34, "O73–N271": 1.58, "O86–Al185": 2.25, "Al181–N271": 1.85}, "broken_bonds_angstrom": {"Ga5–O89": 2.35, "In26–O93": 3.34, "In39–O72": 3.08}}, {"eV_higher": 2.09, "net_spin_moment_mu_B": 0, "new_bonds_angstrom": {"Ga5–O93": 1.9, "Ga5–N271": 1.93, "In26–O87": 2.49, "In27–N271": 2.27, "In32–N271": 2.14, "In37–O218": 2.48, "In39–O117": 2.27, "Zn49–O88": 2.23, "Zn58–O257": 2.14, "O73–Al181": 1.86, "O86–Al185": 2.02, "Al187–O249": 1.93, "O257–N271": 1.55}, "broken_bonds_angstrom": {"Ga5–O257": 2.64, "In22–O65": 2.81, "In26–O93": 3.35, "In27–O198": 2.73, "In32–O257": 2.77, "In37–O100": 2.88, "In39–O72": 3.16, "Zn46–O92": 2.78, "O97–Al187": 2.6}}, {"eV_higher": 2.28, "net_spin_moment_mu_B": 0, "new_bonds_angstrom": {"Ga5–O93": 1.89, "Ga5–N271": 1.9, "In32–N271": 2.22, "In39–O117": 2.37, "Zn49–O88": 2.13, "O73–Al181": 2.03, "O86–Al185": 2.2, "Al181–N271": 1.95, "Al187–O249": 1.92, "O257–N271": 1.61}, "broken_bonds_angstrom": {"Ga5–O257": 2.61, "Ga9–O89": 2.48, "Ga17–O131": 2.58, "In26–O93": 3.13, "In39–O72": 3.05, "Zn46–O92": 2.98, "O97–Al187": 2.61}}]}}, {"charge": "0", "formation_energy_eV": {"HSE06": 4.8, "HISS": 4.94, "r²SCAN": 4.71}, "in_HSE06": {"net_spin_moment_mu_B": 1, "atoms": [{"atom": "N271", "bonds_angstrom": {"Al181": 1.827, "Ga5": 1.951, "In32": 2.179}, "bond_angles_degrees": [95.4, 122.0, 139.7], "iao_charge": -0.7}, {"atom": "In39", "bonds_angstrom": {"O218": 2.037, "O102": 2.055, "O70": 2.082, "O261": 2.214, "O117": 2.439}, "iao_charge": 1.24, "iao_charge_in_the_clean_stack": 1.25}, {"atom": "O72", "bonds_angstrom": {"Ga1": 1.839, "Ga2": 1.868, "In21": 2.397}, "bond_angles_degrees": [110.1, 116.1, 117.9], "iao_charge": -0.8, "iao_charge_in_the_clean_stack": -0.8}], "new_bonds_angstrom": {"Ga5–N271": 1.95, "In32–N271": 2.18, "In39–O117": 2.44, "Al181–N271": 1.83}, "broken_bonds_angstrom": {"In39–O72": 3.07}, "largest_move_of_a_host_atom_angstrom": {"within 5 Å": 0.18, "beyond": 0.47}, "hirshfeld_spins": {"N271": 0.75, "O73": 0.11}, "hyperfine_couplings_MHz": [{"atom": "In32", "isotope": "In-115", "isotropic": -200.2, "principal_values": [-208.0, -198.0, -194.7]}, {"atom": "Ga5", "isotope": "Ga-69", "isotropic": -123.8, "principal_values": [-129.0, -123.2, -119.3]}, {"atom": "N271", "isotope": "N-14", "isotropic": 28.1, "principal_values": [-11.8, -10.2, 106.3]}, {"atom": "O73", "isotope": "O-17", "isotropic": -32.1, "principal_values": [-74.1, -11.3, -10.8]}], "localised_orbitals": [{"eV": 0.3, "spin": "down", "filling": 1.0, "share_on_the_near_atoms": 0.73, "largest_shares": {"N271": 0.35, "O256": 0.12, "O209": 0.07}}, {"eV": 3.8, "spin": "down", "filling": 0.0, "share_on_the_near_atoms": 0.8, "largest_shares": {"N271": 0.56, "O73": 0.09}}], "included_correction_for_periodic_images_eV": -0.01, "near_atoms_angstrom": {"N271": [0.0, 0.0, 0.0], "Al181": [0.95, 1.13, -1.08], "Ga5": [0.0, -1.87, 0.56], "In32": [-2.09, 0.37, 0.51], "O73": [-0.57, -0.61, -2.43], "O257": [-1.86, -1.79, 0.83], "O194": [1.97, 0.05, -2.05], "O256": [-1.28, 0.59, 2.52], "O208": [-0.24, 2.07, -2.01], "O121": [0.76, -1.54, 2.33], "Al160": [0.96, -1.36, -2.45], "O89": [1.06, -2.59, -1.14], "Al166": [-1.49, 0.85, -2.54], "O114": [1.95, 2.35, -0.33], "O209": [-2.83, 0.98, -1.45], "O109": [-2.31, 2.67, 1.02], "In34": [0.43, 0.24, 3.77], "In21": [3.11, 1.1, 6.12], "Ga1": [-4.78, 2.12, 7.32], "O72": [4.52, 1.79, 7.93], "O261": [2.83, 4.3, 7.82], "Ga2": [4.34, 0.82, 9.52], "In39": [3.73, 4.07, 9.83], "O218": [5.32, 4.97, 8.92], "O102": [4.1, 2.26, 10.73], "O70": [2.33, -5.42, 10.11], "O117": [4.45, 4.92, 12.0]}}, "change of HSE06's formation energy in a cell of twice the area, eV": 0.0, "higher_forms_without_the_electronic_search": {"r²SCAN": [{"eV_higher": 1.07, "net_spin_moment_mu_B": 1, "new_bonds_angstrom": {"In24–O110": 2.31, "In32–N271": 2.31, "In34–N271": 2.21, "Zn58–O195": 2.15, "Al181–N271": 1.85}, "broken_bonds_angstrom": {"In24–O248": 3.55, "In34–O195": 2.99, "Zn58–O238": 2.6}}]}}, {"charge": "−1", "formation_energy_eV": {"HSE06": 7.13, "HISS": 7.92, "r²SCAN": 6.31}, "in_HSE06": {"net_spin_moment_mu_B": 0, "atoms": [{"atom": "N271", "bonds_angstrom": {"Al181": 1.785, "Ga5": 1.891, "In32": 2.115}, "bond_angles_degrees": [94.5, 122.7, 136.1], "iao_charge": -1.05}, {"atom": "O82", "bonds_angstrom": {"Al172": 1.884, "Al153": 1.96, "Al171": 2.007, "Al176": 2.161}, "bond_angles_degrees": [85.9, 91.2, 92.3, 92.6, 95.1, 176.2], "iao_charge": -0.87, "iao_charge_in_the_clean_stack": -0.87}, {"atom": "Al149", "bonds_angstrom": {"O105": 1.733, "O204": 1.754, "O130": 1.773, "O134": 1.784}, "bond_angles_degrees": [90.2, 99.2, 108.6, 115.7, 117.6, 123.3], "iao_charge": 1.3, "iao_charge_in_the_clean_stack": 1.29}, {"atom": "Al151", "bonds_angstrom": {"O217": 1.796, "O236": 1.813, "O139": 1.883, "O73": 1.907, "O125": 1.95}, "iao_charge": 1.31, "iao_charge_in_the_clean_stack": 1.32}, {"atom": "O233", "bonds_angstrom": {"Al147": 1.762, "Al141": 1.843, "Al150": 1.853}, "bond_angles_degrees": [105.1, 109.2, 132.3], "iao_charge": -0.88, "iao_charge_in_the_clean_stack": -0.84}], "new_bonds_angstrom": {"Ga5–N271": 1.89, "In32–N271": 2.12, "O73–Al151": 1.91, "O82–Al176": 2.16, "O139–Al141": 2.07, "Al181–N271": 1.78}, "broken_bonds_angstrom": {"O82–Al149": 2.6, "Al151–O233": 2.56}, "largest_move_of_a_host_atom_angstrom": {"within 5 Å": 0.71, "beyond": 0.29}, "localised_orbitals": [{"eV": 0.64, "spin": "both", "filling": 1.0, "share_on_the_near_atoms": 0.86, "largest_shares": {"N271": 0.41, "O209": 0.13, "O257": 0.06}}, {"eV": 0.98, "spin": "both", "filling": 1.0, "share_on_the_near_atoms": 0.94, "largest_shares": {"N271": 0.65}}], "included_correction_for_periodic_images_eV": 0.09, "near_atoms_angstrom": {"N271": [-0.22, -0.12, -0.43], "Al181": [0.89, 1.13, -1.06], "Ga5": [-0.04, -1.78, 0.45], "In32": [-2.08, 0.34, 0.46], "O121": [0.71, -1.46, 2.25], "O257": [-1.89, -1.84, 0.95], "O194": [1.92, 0.07, -2.08], "O256": [-1.35, 0.61, 2.49], "Al160": [0.82, -1.28, -2.52], "O208": [-0.23, 2.16, -2.02], "O114": [1.89, 2.33, -0.27], "O89": [0.99, -2.6, -1.26], "Al166": [-1.47, 0.94, -2.52], "O73": [-0.55, -0.41, -3.26], "O209": [-2.86, 0.97, -1.49], "O109": [-2.33, 2.72, 1.02], "In34": [0.35, 0.24, 3.73], "O139": [-2.04, 1.36, -4.17], "O236": [0.6, 1.64, -4.74], "Al151": [-0.67, 0.37, -5.0], "O217": [0.37, -0.8, -5.87], "Al141": [-1.96, 3.15, -5.21], "O125": [-2.11, -0.38, -6.08], "Al150": [0.7, 2.79, -6.37], "O233": [-1.08, 2.33, -6.6], "Al147": [-1.43, 2.21, -8.32], "Al176": [-4.51, -2.8, -7.66], "Al153": [-3.14, -2.05, -10.0], "Al171": [4.22, -3.55, -9.51], "O82": [-4.92, -2.84, -9.79], "Al172": [-4.22, -4.57, -10.05], "O134": [3.86, -3.27, -11.35], "O130": [5.3, -3.41, 11.61], "O204": [-4.58, -4.47, -11.83], "O105": [-5.05, -1.52, -12.55], "Al149": [5.38, -3.13, -12.28]}}, "change of HSE06's formation energy in a cell of twice the area, eV": 0.02, "higher_forms_without_the_electronic_search": {"r²SCAN": [{"eV_higher": 0.06, "net_spin_moment_mu_B": 0, "new_bonds_angstrom": {"Ga5–N271": 2.01, "In24–O110": 2.32, "In32–N271": 2.29, "In34–N271": 2.21, "Al181–N271": 1.81}, "broken_bonds_angstrom": {"In24–O248": 3.42, "In34–O195": 3.27}}, {"eV_higher": 0.38, "net_spin_moment_mu_B": 0, "new_bonds_angstrom": {"Ga5–O93": 1.94, "Ga5–N271": 1.87, "In32–N271": 2.1, "Zn58–O257": 1.95, "O73–Al151": 1.93, "O82–Al176": 2.16, "O139–Al141": 2.05, "Al181–N271": 1.79, "Al187–O249": 1.97}, "broken_bonds_angstrom": {"Ga5–O257": 2.91, "In26–O93": 2.99, "In27–O198": 2.86, "Zn58–O243": 3.01, "O82–Al149": 2.6, "O97–Al187": 2.39, "Al151–O233": 2.51}}]}}], "agreement_of_the_functionals": {"formation_energies_of_one_sign": "4 of 7"}, "run_times": ["r²SCAN relaxation in our DFT code, 43 runs (270 atoms): 71 to 1,784 s each on 16 vCPUs (AMD EPYC, Intel Xeon).", "search of the defect's forms with the learned potential PET-MAD, 2 runs (270 atoms): 302 to 353 s each on 16 vCPUs (AMD EPYC).", "r²SCAN single point with a search for lower states in our DFT code, 8 runs (270 atoms): 135 to 608 s each on 16 vCPUs (AMD EPYC, Intel Xeon).", "r²SCAN rough single points on the proposed forms in our DFT code, 5 runs (270 atoms): 36 to 173 s each on 16 vCPUs (AMD EPYC, Intel Xeon).", "relaxations with a learned potential, and not DFT, 11 runs (270 atoms): 10 to 24 s each on one shared H100.", "HSE06 relaxation in our DFT code, 7 runs (270 atoms): 18 to 49 s each on one H200.", "HSE06 single point with a search for lower states in our DFT code, 6 runs (270 atoms): 34 to 100 s each on one H200.", "HSE06 relaxation in our DFT code (270 atoms): 562 s on 16 vCPUs (AMD EPYC).", "HSE06 relaxation in our DFT code (270 atoms): 830 s on 32 vCPUs (AMD EPYC).", "HSE06 single point with a search for lower states in our DFT code, 7 runs (270 atoms): 38 to 254 s each on one H100.", "r²SCAN single point with a search for lower states in our DFT code, 2 runs (270 atoms): 14 to 26 s each on one H100.", "HISS single point with a search for lower states in our DFT code, 3 runs (270 atoms): 52 to 63 s each on one H100.", "HISS single point with a search for lower states in our DFT code, 5 runs (270 atoms): 48 to 112 s each on one H200.", "TASK single point with a search for lower states in our DFT code, 2 runs (270 atoms): 12 to 14 s each on one H100.", "TASK single point with a search for lower states in our DFT code, 6 runs (270 atoms): 129 to 1,944 s each on 16 vCPUs (AMD EPYC, Intel Xeon).", "r²SCAN relaxation in our DFT code (270 atoms): 18 s on one H100.", "HSE06 relaxation in our DFT code (540 atoms): 555 s on 60 vCPUs (Intel Xeon).", "HSE06 relaxation in our DFT code, 7 runs (540 atoms): 53 to 110 s each on one H100."]}